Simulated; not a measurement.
{"material": "amorphous SiO₂/largely crystalline HfO₂ with an oxide layer of Tm, at 10.9×10¹⁴ cations/cm²", "family": "thinner and thicker dipole layers between amorphous silica and largely crystalline hafnia", "design": {"dopant": "Tm", "codopant": null, "share": 50, "cations": 12}, "added_cations_1e14_per_cm2": {"Tm": 10.88}, "method": "Learned potentials made this structure. NEP89 quenched the two films, and PET-MAD relaxed them, and then, with every mass set to 25 u, melted the middle of the stack at 5000 K, held it at 3200 K for 4.5 ps, cooled it to 1400 K in 9 ps and then to 100 K, and relaxed it. r²SCAN in our DFT code at 500 eV (PAW, Γ point, dipole correction) then relaxed it for up to 12 steps, towards 0.12 eV/Å. Atoms tagged 0 stayed where the potentials put them, and those tagged 2 moved as one body. The undoped stacks' and crystalline oxides' values were calculated beforehand in our DFT code, with the same PAW files. A threshold shift is the vacuum step of a blank, which is the same stack with a layer of HfO₂, less this stack's. The learned potential is poor for open 4f shells, so it melted Lu in place of Tm, and only the DFT relaxation tells the two apart. There Tm is trivalent, with its 4f electrons held in the core, so their levels are left out of the gap. The blank's layer has as many cations as this one. What HSE06 adds to the blank is taken from a blank with eight. No cell was tested for whether bonds still join the silica to the hafnia.", "check_against_measurements": "At this dose the method failed its check. With La, Al and Y, mean shifts from the blank were 0.37 V off, where predicting no shift gives 0.29, though the three came out in the measured order. From the stack with no layer, which wasn't the check's zero, they were 0.20 V off. The measured values were interpolated or scaled from other doses, and the other elements and quantities are unchecked at this one. No measured shift was compared for Tm.", "limits": "There is no silicon channel, gate metal or fixed charge, and the layer was put at the interface by hand. The potentials have no explicit long-range electrostatics. PET-MAD's energies favour large dipoles more than r²SCAN's do, so it probably exaggerates differences between layers. The slab's free faces can set its gap. The melt's height is fixed by an assumed volume for each oxide, which the added thickness mostly repeats.", "note": "This is one small glass. Its step scatters from glass to glass by 0.6 to 1.2 V, depending on the layer, so only the mean of many is a prediction. A state's shares are as our DFT code divides it among the atoms, and another division would give other shares.", "caution": "Some of these results are doubtful; see the notes after them.", "zero_of_the_shifts": "The blank only adds HfO₂ to HfO₂, which should shift nothing, yet its vacuum step lies 0.41 ± 0.05 V from that of the stack with no layer, for an unknown cause. So the zero of these shifts is unsure by about that much, and those from the blank were mostly more negative than the measured ones. This layer's mean shift is negative from the blank and positive from the stack with no layer, so the calculation doesn't show which way it moves a threshold.", "threshold_shift_of_all_cells_V": {"mean": -0.392, "standard_error": 0.08, "cells": 128, "mean_from_the_stack_with_no_layer": 0.018}, "r2SCAN": {"vacuum_step_hafnia_less_silica_eV": -2.312, "slab_gap_eV": 3.841, "highest_filled_state_shares": {"O": 0.94, "Si": 0.03, "Hf": 0.0, "Tm": 0.02}, "lowest_empty_state_shares": {"O": 0.4, "Si": 0.0, "Hf": 0.6, "Tm": 0.0}, "threshold_shift_V": 0.442, "largest_force_left_eV_per_angstrom": 0.105, "dopants": {"Tm": {"effective_coordination_number": 5.26, "oxygen_bond_angstrom": 2.213, "share_of_its_oxygens_on_Si": 0.31, "share_of_its_oxygens_on_Hf": 0.67}}, "Si_O_Si_bridges": 42, "oxygens_on_one_Si": 12, "O_O_bonds": 0}, "structure_from_the_learned_potentials": {"cell_angstrom": [10.5, 10.5, 30.0], "elements": "O Si Si O Si Si O O O O O O O O Si Si O Si O O Si O Si O O O O O O O O O Si Si Si Si O Si O O O O O O O O O Si Si Si O O Si O Si Si Si O O Si O Si O O O O O O O O Si O O O O Hf O Hf Hf O O Hf O O Hf O O O O O O O O O Hf O O O O Hf Hf O Hf Hf Hf O O Hf O Hf O O Hf Hf Hf O Hf O Hf Hf O Hf O O O O O O O O O O O O Hf O O Hf O O Hf Hf O O O O O Tm Tm O Tm O O O O Tm O Tm O O O Tm Tm Tm O O Tm O Tm Tm O Tm O O", "tags": "001111010100100111101010100001111000001110011111100001000101111000001001212112212111211222221112121212211222212222211212111111122121111222211212111111111111111111111111111111", "positions_angstrom": [[3.792, 8.636, 7.435], [7.759, 6.128, 5.702], [9.604, 1.008, 9.112], [5.394, 8.878, 12.399], [10.444, 8.726, 8.666], [1.507, 10.208, 10.6], [2.529, 9.743, 5.506], [4.041, 5.062, 9.582], [0.84, 8.974, 7.309], [9.717, 7.308, 8.795], [9.82, 1.981, 7.838], [0.315, 0.647, 5.818], [0.877, 8.843, 10.018], [5.934, 2.507, 5.412], [5.158, 8.145, 8.176], [4.642, 8.705, 13.911], [2.351, 3.982, 15.544], [3.183, 1.203, 8.858], [1.278, 2.873, 12.009], [5.305, 6.587, 7.794], [6.44, 5.179, 15.025], [7.894, 6.068, 7.313], [4.652, 5.13, 11.067], [7.062, 10.428, 5.366], [6.553, 3.135, 9.303], [6.581, 5.103, 5.254], [7.075, 1.338, 7.564], [5.059, 8.904, 5.129], [7.426, 7.683, 5.293], [5.28, 8.359, 9.767], [0.432, 0.887, 10.179], [6.019, 0.819, 10.281], [7.48, 4.015, 10.273], [0.003, 4.905, 5.841], [1.467, 10.311, 6.591], [2.9, 5.617, 5.635], [6.392, 8.9, 7.434], [5.436, 4.038, 5.719], [4.579, 6.644, 11.576], [7.248, 7.302, 11.367], [8.585, 1.695, 10.09], [0.161, 3.307, 5.688], [8.515, 2.015, 5.515], [6.244, 4.802, 11.094], [2.954, 10.469, 9.925], [7.521, 2.767, 16.674], [2.873, 2.52, 9.799], [2.764, 0.571, 13.175], [6.12, 1.607, 8.883], [7.073, 1.446, 5.945], [10.377, 5.223, 7.44], [4.625, 1.343, 8.143], [3.629, 8.592, 5.799], [8.534, 4.978, 9.467], [6.535, 8.962, 5.795], [9.963, 1.967, 6.218], [4.356, 5.309, 8.059], [8.381, 3.828, 11.613], [9.2, 5.596, 5.12], [2.748, 2.846, 11.405], [1.68, 10.273, 12.24], [5.738, 7.754, 11.225], [9.378, 9.957, 8.671], [1.372, 5.433, 5.167], [4.016, 4.548, 5.048], [2.956, 5.472, 7.261], [5.168, 4.098, 7.335], [2.117, 0.875, 7.664], [5.849, 1.909, 14.12], [3.246, 7.139, 5.227], [9.157, 5.873, 8.293], [3.405, 7.794, 14.322], [4.255, 7.459, 24.952], [4.099, 3.52, 21.367], [0.758, 10.273, 24.907], [5.981, 10.301, 20.755], [4.193, 9.297, 21.122], [0.757, 3.653, 23.417], [4.258, 8.905, 23.43], [9.92, 3.581, 19.272], [6.009, 5.068, 22.935], [1.312, 2.587, 19.6], [6.173, 1.712, 20.318], [8.019, 0.962, 12.964], [4.256, 3.652, 23.419], [7.801, 3.968, 21.259], [9.815, 9.193, 18.884], [6.009, 10.318, 22.945], [0.756, 5.018, 24.892], [7.754, 10.272, 24.906], [7.759, 5.019, 24.892], [2.507, 5.067, 22.936], [4.775, 5.648, 20.031], [7.385, 4.118, 14.253], [2.948, 5.164, 20.788], [7.754, 2.215, 24.948], [0.715, 1.145, 20.878], [7.754, 7.459, 24.951], [6.058, 3.709, 18.658], [6.006, 6.314, 24.522], [9.3, 2.718, 17.516], [4.255, 2.213, 24.95], [0.757, 8.906, 23.432], [6.311, 8.921, 16.872], [7.847, 2.162, 14.624], [2.507, 2.538, 23.135], [9.507, 7.792, 23.14], [7.757, 8.906, 23.431], [9.505, 10.318, 22.95], [5.907, 3.79, 20.577], [6.006, 7.792, 23.139], [2.506, 10.319, 22.948], [9.506, 6.313, 24.522], [9.505, 1.071, 24.531], [2.506, 6.314, 24.522], [0.695, 9.009, 21.209], [9.593, 4.786, 20.828], [0.757, 2.215, 24.947], [0.63, 7.769, 19.282], [6.006, 1.067, 24.529], [8.452, 8.29, 16.621], [2.291, 10.288, 20.812], [0.575, 6.892, 17.302], [9.633, 1.383, 15.957], [0.948, 4.02, 21.267], [9.787, 6.493, 20.003], [8.989, 1.047, 18.647], [9.506, 2.54, 23.136], [4.261, 10.271, 24.904], [7.25, 5.729, 16.38], [4.258, 5.018, 24.892], [2.211, 9.25, 19.05], [3.933, 9.132, 17.053], [0.951, 9.699, 16.557], [9.432, 10.07, 17.083], [9.507, 5.067, 22.935], [6.005, 2.539, 23.136], [7.755, 3.654, 23.418], [2.507, 7.793, 23.14], [6.252, 6.3, 13.914], [9.182, 6.376, 16.159], [2.506, 1.069, 24.53], [7.666, 9.402, 21.218], [0.757, 7.459, 24.951], [4.323, 1.658, 16.884], [3.305, 6.444, 17.436], [5.104, 4.556, 15.708], [5.316, 5.441, 17.7], [4.058, 7.966, 19.041], [2.299, 6.899, 20.119], [2.652, 0.401, 17.473], [5.826, 8.828, 14.983], [4.012, 10.241, 13.769], [1.053, 2.232, 17.623], [3.697, 4.107, 11.878], [9.656, 2.15, 11.886], [2.464, 4.186, 19.11], [6.175, 1.587, 17.95], [5.915, 7.391, 18.114], [5.768, 9.952, 18.802], [10.101, 4.412, 16.516], [2.397, 7.999, 16.142], [7.934, 5.8, 12.72], [1.706, 4.931, 17.247], [9.32, 6.438, 14.297], [9.588, 2.913, 13.853], [6.0, 0.626, 12.354], [7.351, 0.118, 16.718], [0.709, 2.737, 15.058], [4.127, 2.734, 15.106], [2.225, 1.354, 14.479], [9.474, 10.397, 20.616], [2.89, 1.246, 19.52], [3.589, 1.629, 12.217]]}, "structure_after_r2SCAN": {"cell_angstrom": [10.5, 10.5, 30.0], "elements": "O Si Si O Si Si O O O O O O O O Si Si O Si O O Si O Si O O O O O O O O O Si Si Si Si O Si O O O O O O O O O Si Si Si O O Si O Si Si Si O O Si O Si O O O O O O O O Si O O O O Hf O Hf Hf O O Hf O O Hf O O O O O O O O O Hf O O O O Hf Hf O Hf Hf Hf O O Hf O Hf O O Hf Hf Hf O Hf O Hf Hf O Hf O O O O O O O O O O O O Hf O O Hf O O Hf Hf O O O O O Tm Tm O Tm O O O O Tm O Tm O O O Tm Tm Tm O O Tm O Tm Tm O Tm O O", "tags": "001111010100100111101010100001111000001110011111100001000101111000001001212112212111211222221112121212211222212222211212111111122121111222211212111111111111111111111111111111", "positions_angstrom": [[3.792, 8.636, 7.435], [7.759, 6.128, 5.702], [9.594, 0.989, 9.092], [5.419, 8.871, 12.347], [10.448, 8.72, 8.662], [1.506, 10.198, 10.589], [2.529, 9.743, 5.506], [4.043, 5.034, 9.58], [0.84, 8.974, 7.309], [9.722, 7.303, 8.794], [9.82, 1.981, 7.838], [0.315, 0.647, 5.818], [0.871, 8.833, 10.022], [5.934, 2.507, 5.412], [5.158, 8.145, 8.176], [4.661, 8.659, 13.833], [2.325, 4.067, 15.406], [3.183, 1.195, 8.857], [1.33, 2.827, 12.101], [5.305, 6.587, 7.794], [6.429, 5.299, 14.89], [7.894, 6.068, 7.313], [4.657, 5.131, 11.057], [7.062, 10.428, 5.366], [6.529, 3.126, 9.304], [6.581, 5.103, 5.254], [7.075, 1.338, 7.564], [5.059, 8.904, 5.129], [7.426, 7.683, 5.293], [5.244, 8.383, 9.755], [0.432, 0.88, 10.165], [6.015, 0.792, 10.258], [7.466, 4.011, 10.248], [0.003, 4.905, 5.841], [1.467, 10.311, 6.591], [2.9, 5.617, 5.635], [6.392, 8.9, 7.434], [5.436, 4.038, 5.719], [4.572, 6.65, 11.541], [7.257, 7.319, 11.256], [8.569, 1.666, 10.066], [0.161, 3.307, 5.688], [8.515, 2.015, 5.515], [6.249, 4.807, 11.087], [2.954, 10.461, 9.923], [7.49, 2.917, 16.574], [2.864, 2.505, 9.821], [2.78, 0.556, 13.164], [6.117, 1.596, 8.873], [7.073, 1.446, 5.945], [10.377, 5.223, 7.44], [4.625, 1.343, 8.143], [3.629, 8.592, 5.799], [8.53, 4.98, 9.465], [6.535, 8.962, 5.795], [9.963, 1.967, 6.218], [4.356, 5.309, 8.059], [8.374, 3.793, 11.569], [9.2, 5.596, 5.12], [2.779, 2.83, 11.424], [1.676, 10.278, 12.232], [5.738, 7.749, 11.174], [9.373, 9.942, 8.662], [1.372, 5.433, 5.167], [4.016, 4.548, 5.048], [2.956, 5.472, 7.261], [5.168, 4.098, 7.335], [2.117, 0.875, 7.664], [5.867, 1.963, 14.028], [3.246, 7.139, 5.227], [9.157, 5.873, 8.293], [3.426, 7.744, 14.235], [4.133, 7.672, 24.82], [3.98, 3.711, 21.245], [0.636, 10.487, 24.775], [5.865, 10.48, 20.632], [4.087, 9.474, 21.017], [0.635, 3.867, 23.285], [4.136, 9.118, 23.298], [9.825, 3.728, 19.16], [5.887, 5.282, 22.804], [1.225, 2.747, 19.484], [6.062, 1.885, 20.214], [8.069, 0.98, 12.946], [4.134, 3.866, 23.288], [7.676, 4.174, 21.13], [9.729, 9.34, 18.767], [5.887, 10.532, 22.814], [0.634, 5.232, 24.76], [7.633, 10.486, 24.775], [7.637, 5.233, 24.76], [2.385, 5.281, 22.804], [4.662, 5.822, 19.884], [7.363, 4.218, 14.146], [2.838, 5.348, 20.651], [7.632, 2.428, 24.816], [0.62, 1.312, 20.756], [7.632, 7.673, 24.819], [5.966, 3.865, 18.538], [5.884, 6.528, 24.39], [9.272, 2.87, 17.381], [4.133, 2.426, 24.818], [0.635, 9.12, 23.301], [6.28, 9.059, 16.777], [7.836, 2.26, 14.544], [2.386, 2.752, 23.003], [9.385, 8.006, 23.009], [7.635, 9.12, 23.299], [9.384, 10.532, 22.819], [5.791, 3.961, 20.444], [5.884, 8.005, 23.008], [2.384, 10.533, 22.816], [9.384, 6.527, 24.39], [9.383, 1.285, 24.4], [2.384, 6.528, 24.39], [0.59, 9.188, 21.081], [9.486, 4.944, 20.691], [0.635, 2.429, 24.815], [0.554, 7.925, 19.124], [5.884, 1.281, 24.397], [8.394, 8.428, 16.538], [2.184, 10.445, 20.668], [0.52, 7.041, 17.183], [9.593, 1.513, 15.84], [0.841, 4.199, 21.147], [9.736, 6.632, 19.861], [8.915, 1.206, 18.532], [9.384, 2.753, 23.005], [4.139, 10.484, 24.772], [7.202, 5.864, 16.259], [4.136, 5.232, 24.761], [2.135, 9.415, 18.909], [3.871, 9.27, 16.919], [0.879, 9.849, 16.453], [9.376, 10.201, 16.96], [9.386, 5.281, 22.803], [5.883, 2.753, 23.004], [7.634, 3.868, 23.286], [2.385, 8.007, 23.008], [6.286, 6.411, 13.765], [9.135, 6.514, 16.068], [2.385, 1.283, 24.398], [7.547, 9.589, 21.107], [0.635, 7.673, 24.819], [4.298, 1.816, 16.756], [3.242, 6.583, 17.306], [5.08, 4.682, 15.545], [5.256, 5.595, 17.534], [3.996, 8.114, 18.922], [2.212, 7.087, 19.999], [2.605, 0.568, 17.316], [5.835, 8.83, 14.907], [4.004, 10.189, 13.73], [0.998, 2.408, 17.497], [3.719, 4.1, 11.89], [9.661, 2.126, 11.845], [2.361, 4.353, 18.997], [6.136, 1.745, 17.838], [5.858, 7.536, 18.005], [5.695, 10.103, 18.691], [10.052, 4.57, 16.412], [2.352, 8.12, 16.004], [7.994, 5.828, 12.61], [1.651, 5.041, 17.09], [9.322, 6.561, 14.224], [9.559, 3.028, 13.757], [6.052, 0.603, 12.331], [7.296, 0.27, 16.582], [0.724, 2.785, 14.897], [4.134, 2.847, 14.936], [2.266, 1.334, 14.49], [9.37, 10.568, 20.47], [2.793, 1.407, 19.39], [3.622, 1.614, 12.225]]}, "notes_on_the_results": {"known_limit": "Where our DFT code holds a lanthanide's 4f shell in the core, it uses pslibrary's PAW files with an added f projector. That projector was set by agreement with VASP, so a repeat in VASP isn't wholly independent. "}, "run_times": ["melt and quench of 2 cells with the learned potential PET-MAD, 64 runs (174 atoms): 3,238 to 5,021 s each on 4 vCPUs (AMD EPYC).", "r²SCAN relaxation in our DFT code, 128 runs (174 atoms): 156 to 1,093 s each on 16 vCPUs (AMD EPYC, Intel Xeon).", "HSE06 single point in our DFT code, 4 runs (174 atoms): 609 to 1,750 s each on 16 vCPUs (AMD EPYC, Intel Xeon)."]}